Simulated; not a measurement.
{"formula": "La7BCl12", "space_group": "R-3", "property": "electric field gradients and quadrupole couplings", "method": {"name": "r²SCAN+rVV10", "program": "dft", "known_error": "In our tests on 74 crystals, none a known magnet or with a U, 83 quadrupole couplings lay typically 10% from the measured ones, but small ones can be far off, and in four salts with nearly degenerate d orbitals Fe's Mössbauer splittings were mostly 1.6 to 3 times too large."}, "notes": ["The gradients are for atoms at rest. Vzz is the tensor's principal value of largest size. A coupling is the size of eQVzz/h, for the isotope's tabulated quadrupole moment Q (Stone, IAEA, INDC(NDS)-0833, 2021). A site's number counts its element's sites in the structure's order.", "The gradients are those of the magnetic state, whose order, uneven filling of the orbitals or slight distortion can give a site a gradient or an asymmetry that the structure's symmetry forbids. Where it makes a site's atoms differ, the largest is given. An NQR line leaves out the hyperfine field of that order, which would split it.", "The remaining notes are on the crystal's structure and ground state.", "Without a U, r²SCAN+rVV10 can turn an insulating oxide or halide with moments into a metal.", "r²SCAN+rVV10 can give a metal moments that are too large, or that the real one lacks, and can choose the wrong order."], "caution": "Some of these results are doubtful; see the notes after them.", "values": {"sites": {"La1": {"Vzz_1e21_V_per_m2": 0.71, "asymmetry": 0.0, "isotope": "139La", "quadrupole_coupling_size_MHz": 3.53, "highest_NQR_line_MHz": 0.757}, "La2": {"Vzz_1e21_V_per_m2": -9.43, "asymmetry": 0.03, "isotope": "139La", "quadrupole_coupling_size_MHz": 47.0, "highest_NQR_line_MHz": 10.1}, "B": {"Vzz_1e21_V_per_m2": 0.19, "asymmetry": 0.0, "isotope": "11B", "quadrupole_coupling_size_MHz": 0.188, "highest_NQR_line_MHz": 0.094}, "Cl1": {"Vzz_1e21_V_per_m2": -3.37, "asymmetry": 0.83, "Vzz_axis": "at 90° to its shortest bond (to La)", "isotope": "35Cl", "quadrupole_coupling_size_MHz": 6.65, "highest_NQR_line_MHz": 3.69}, "Cl2": {"Vzz_1e21_V_per_m2": 0.76, "asymmetry": 0.81, "Vzz_axis": "at 14° to its shortest bond (to La)", "isotope": "35Cl", "quadrupole_coupling_size_MHz": 1.5, "highest_NQR_line_MHz": 0.829}}}, "structure": {"cell": {"a": 14.642, "c": 9.816}, "sites": [["La", "3a", 0, 0, 0], ["La", "18f", 0.0407, 0.1662, 0.3375], ["B", "3b", 0, 0, 0.5], ["Cl", "18f", 0.0265, 0.584, 0.1636], ["Cl", "18f", 0.046, 0.1853, 0.8455]], "relaxed_in": "r²SCAN+rVV10", "starting_structure": "a calculated one from the Alexandria database"}, "ground_state": {"method": "r²SCAN+rVV10", "program": "dft", "energy_above_hull_meV_per_atom": 64, "magnetic_order": "ferromagnetic"}, "notes_on_the_results": {"notes": ["By Löwdin's projections, Cl1's p orbital along the axis of Vzz holds 1.87 electrons, and the two across it 1.78 each on average; Cl2's p orbital along the axis of Vzz holds 1.79 electrons, and the two across it 1.81 each on average. These counts move charge from anions to cations, so they compare only between sites with like neighbours, and to about 0.03 electron. In our tests an imbalance of under 0.2 electron followed the gradient poorly.", "At La1, La2 and B, a coarser mesh of k-points may change the gradient by up to a quarter, or by 0.04 × 10²¹ V/m² where it is small.", "Where the asymmetry is near 1, Vzz's sign and axis say little."]}, "run_times": {"this_property": ["r²SCAN+rVV10 single point with electric field gradients, 2 runs (20 atoms, spin-polarised): 52 s (162 k-points) and 76 s (7×7×7 k-mesh) on 16 vCPUs (AMD EPYC).", "r²SCAN+rVV10 single point (20 atoms, 162 k-points, spin-polarised): 2.7 min on 16 vCPUs (Intel Xeon).", "Together these used 77 vCPU-minutes."]}}